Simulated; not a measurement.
{"material": "amorphous Hf₀.₅La₀.₅O₁.₂₇N₀.₃₂ on InSb", "family": "amorphous insulators on silicon, germanium and other cubic channels", "design": {"channel": "InSb", "host": "La", "guest": "Hf", "share": 0.5, "nitrogen": 0.2}, "what": "one periodic stack of amorphous Hf₀.₅La₀.₅O₁.₂₇N₀.₃₂ and InSb(001), with two interfaces", "formula": "Hf33In48La33N23O93Sb40", "method": "A stack is periodic, with two abrupt interfaces on InSb(001), and has no native oxide, interlayer, hydrogen or fixed charge. Both of the channel's faces end in In. The insulator has just enough extra anions to take the electrons of the faces' cut bonds. The insulator was melted and quenched between the faces by the learned potential PET-MAD, with every mass set to 25 u, under restraints that keep the channel whole, its back bonds free of anions, the anions apart and the film unpolarised. Then r²SCAN relaxed it for up to about eight steps at one k-point, with the channel's inner planes held, and lined up the two sides by the potentials at their atoms. The insulator's edges are medians over 6 cells of the glass alone, which PET-MAD quenched and r²SCAN relaxed. They are from PBE0 with 1/ε∞ of exact exchange, in one snapshot of PET-MAD's zero-point and 300 K vibrations. The channel's edges are HSE06's at r²SCAN's lattice, with the valence edge raised as spin–orbit coupling raises r²SCAN's. The code is our DFT code, but for the channel's lattice and spin–orbit shift and the glass's ε∞, which are VASP's.", "check_against_measurements": {"summary": "This method failed its check, against internal photoemission from one group on 12 channels and photoemission from seven groups on silicon. Between channels, a change in the insulator's conduction edge over the channel's valence edge was 0.68 eV off (root mean square), where 0.5 was allowed and predicting no change gives 0.70. A change of insulator was 0.69 eV off for electrons, against 0.64, and 0.87 for holes, against 0.92. Without silica, both were about twice as far off as predicting no change. Against internal photoemission, the conduction edges of insulators other than silica lay 0.5 eV too low on silicon, on average, and 0.5 eV too high on germanium. Barriers for holes were 0.7 eV too high on average, and Al₂O₃'s and HfO₂'s on silicon 0.9 to 2.3 eV too high. Nine of the alloy channels weren't compared, SiGe among them. The channel's gap, which the barrier for electrons subtracts, is unchecked, as are the density, the permittivity and the bonds.", "properties": {}}, "caveats": ["The potential feels no long-range field, and it sets where the ions near the interface end up, and so the interface's dipole. Melting eight pairs again in r²SCAN moved their mean barriers by up to 0.7 eV, and the standard errors leave that out.", "A stack has a gap if r²SCAN gives it over 0.3 eV at its one k-point. The others are averaged in, and the mean is unsound if they are the majority.", "By our own rule, a cell is partly crystallised if its cations' strongest Bragg peak is over half a perfect crystal's. Glassy ones have 0.15 to 0.4 of it, and some lie between.", "The hybrid's gaps of these glasses can miss those of real films by about 2 eV either way. Silica's is 9.9 eV against a measured 8.9 (Afanas'ev and Stesmans, 2000)."], "caution": "Some of these results are doubtful; see the notes after them.", "this_stack": {"electron_barrier_ev": 3.104, "hole_barrier_ev": 1.305, "r2scan_gap_at_one_k_point_ev": 0.801}, "mean_of_all_stacks": {"electron_barrier_ev": 2.874, "hole_barrier_ev": 1.534, "percent_with_a_gap": 90.0}, "partly_crystallised": false, "strongest_bragg_peak_of_the_cations": 0.193, "mean_atom_of_the_channel_faces": {"bonds_to_insulator_anions": 2.062, "bonds_to_insulator_cations": 0.125, "bonds_along_the_face": 0.0, "share_with_under_four_bonds": 0.062}, "largest_force_left_ev_angstrom": 0.152, "quench_ps": 13.8, "structure_from_learned_potential": {"lattice_angstrom": [[13.113, 0.0, 0.0], [0.0, 13.113, 0.0], [0.0, 0.0, 34.877]], "sites_fractional": [["In", 0.0588, 0.0503, 0.4903], ["In", 0.2093, 0.2482, 0.4524], ["In", 0.0453, 0.5445, 0.482], ["In", 0.2494, 0.7324, 0.4625], ["In", 0.5194, 0.0057, 0.4602], ["In", 0.7283, 0.2003, 0.4521], ["In", 0.5473, 0.5301, 0.4851], ["In", 0.7253, 0.7596, 0.4718], ["Sb", 0.1021, 0.4022, 0.4187], ["Sb", 0.3715, 0.1303, 0.4233], ["Sb", 0.125, 0.8907, 0.4341], ["Sb", 0.3886, 0.6044, 0.4247], ["Sb", 0.6196, 0.3763, 0.4267], ["Sb", 0.8956, 0.0942, 0.4247], ["Sb", 0.6215, 0.8675, 0.4141], ["Sb", 0.8795, 0.6346, 0.4326], ["In", 0.9911, 0.2437, 0.3758], ["In", 0.2464, 0.997, 0.3774], ["In", 0.9966, 0.7529, 0.3801], ["In", 0.2541, 0.5023, 0.3747], ["In", 0.5005, 0.2556, 0.376], ["In", 0.753, 0.9988, 0.3741], ["In", 0.4888, 0.7377, 0.374], ["In", 0.7565, 0.5047, 0.3804], ["Sb", 0.125, 0.125, 0.329], ["Sb", 0.375, 0.375, 0.329], ["Sb", 0.125, 0.625, 0.329], ["Sb", 0.375, 0.875, 0.329], ["Sb", 0.625, 0.125, 0.329], ["Sb", 0.875, 0.375, 0.329], ["Sb", 0.625, 0.625, 0.329], ["Sb", 0.875, 0.875, 0.329], ["In", 0.0, 0.0, 0.282], ["In", 0.25, 0.25, 0.282], ["In", 0.0, 0.5, 0.282], ["In", 0.25, 0.75, 0.282], ["In", 0.5, 0.0, 0.282], ["In", 0.75, 0.25, 0.282], ["In", 0.5, 0.5, 0.282], ["In", 0.75, 0.75, 0.282], ["Sb", 0.125, 0.375, 0.235], ["Sb", 0.375, 0.125, 0.235], ["Sb", 0.125, 0.875, 0.235], ["Sb", 0.375, 0.625, 0.235], ["Sb", 0.625, 0.375, 0.235], ["Sb", 0.875, 0.125, 0.235], ["Sb", 0.625, 0.875, 0.235], ["Sb", 0.875, 0.625, 0.235], ["In", 0.0, 0.25, 0.188], ["In", 0.25, 0.0, 0.188], ["In", 0.0, 0.75, 0.188], ["In", 0.25, 0.5, 0.188], ["In", 0.5, 0.25, 0.188], ["In", 0.75, 0.0, 0.188], ["In", 0.5, 0.75, 0.188], ["In", 0.75, 0.5, 0.188], ["Sb", 0.125, 0.125, 0.141], ["Sb", 0.375, 0.375, 0.141], ["Sb", 0.125, 0.625, 0.141], ["Sb", 0.375, 0.875, 0.141], ["Sb", 0.625, 0.125, 0.141], ["Sb", 0.875, 0.375, 0.141], ["Sb", 0.625, 0.625, 0.141], ["Sb", 0.875, 0.875, 0.141], ["In", 0.004, 0.9987, 0.0921], ["In", 0.2534, 0.2463, 0.0944], ["In", 0.0082, 0.4917, 0.0955], ["In", 0.257, 0.7434, 0.0946], ["In", 0.5056, 0.9949, 0.0932], ["In", 0.7528, 0.2423, 0.0919], ["In", 0.5099, 0.489, 0.0936], ["In", 0.7464, 0.751, 0.0945], ["Sb", 0.1277, 0.3694, 0.0459], ["Sb", 0.3873, 0.1308, 0.0462], ["Sb", 0.1347, 0.8625, 0.0457], ["Sb", 0.3772, 0.6103, 0.0478], ["Sb", 0.6281, 0.3672, 0.0412], ["Sb", 0.8732, 0.1138, 0.0443], ["Sb", 0.6122, 0.8497, 0.0428], ["Sb", 0.8636, 0.6024, 0.0522], ["In", 0.9886, 0.2558, 0.0009], ["In", 0.289, 0.9691, 0.0068], ["In", 0.9677, 0.7504, 0.0146], ["In", 0.2437, 0.503, 0.9991], ["In", 0.461, 0.3001, 0.9941], ["In", 0.7512, 0.9663, 0.0016], ["In", 0.5333, 0.6761, 0.9985], ["In", 0.7727, 0.4804, 0.9943], ["Hf", 0.6502, 0.0091, 0.5373], ["Hf", 0.845, 0.0908, 0.6759], ["N", 0.3617, 0.9488, 0.7899], ["O", 0.4001, 0.7677, 0.7435], ["O", 0.1759, 0.5984, 0.9583], ["O", 0.0073, 0.3755, 0.7361], ["O", 0.5257, 0.3825, 0.8933], ["La", 0.8828, 0.1042, 0.5841], ["O", 0.7498, 0.9498, 0.5867], ["O", 0.6702, 0.7757, 0.8393], ["Hf", 0.4242, 0.8113, 0.9265], ["La", 0.244, 0.2367, 0.9394], ["O", 0.6566, 0.5154, 0.8488], ["O", 0.8814, 0.7013, 0.5325], ["O", 0.8185, 0.2859, 0.4919], ["La", 0.7104, 0.3064, 0.5443], ["O", 0.5632, 0.8765, 0.9185], ["Hf", 0.9217, 0.8917, 0.9392], ["Hf", 0.4849, 0.2263, 0.882], ["O", 0.7312, 0.7009, 0.9083], ["La", 0.3546, 0.1176, 0.7685], ["O", 0.2838, 0.6039, 0.874], ["O", 0.7418, 0.9851, 0.8649], ["La", 0.477, 0.1681, 0.6183], ["O", 0.6175, 0.4495, 0.5332], ["N", 0.1041, 0.2085, 0.4947], ["Hf", 0.9597, 0.4076, 0.5832], ["La", 0.4695, 0.3257, 0.7146], ["La", 0.7484, 0.1029, 0.9166], ["N", 0.8815, 0.2526, 0.8924], ["O", 0.6079, 0.5901, 0.594], ["O", 0.0088, 0.5639, 0.595], ["O", 0.4093, 0.8888, 0.9775], ["O", 0.1008, 0.6915, 0.8841], ["Hf", 0.6036, 0.0924, 0.7073], ["Hf", 0.2582, 0.7635, 0.8617], ["O", 0.5511, 0.0236, 0.5836], ["La", 0.7034, 0.3198, 0.6499], ["Hf", 0.2217, 0.1793, 0.6702], ["Hf", 0.0019, 0.1435, 0.9094], ["La", 0.5043, 0.0408, 0.9552], ["La", 0.5325, 0.7658, 0.5414], ["O", 0.9994, 0.4878, 0.8937], ["O", 0.1298, 0.3782, 0.5885], ["Hf", 0.3631, 0.5751, 0.6697], ["O", 0.2394, 0.0619, 0.9603], ["N", 0.3076, 0.7225, 0.6662], ["O", 0.8817, 0.3648, 0.98], ["La", 0.6385, 0.5556, 0.9148], ["Hf", 0.3944, 0.9721, 0.8477], ["La", 0.0568, 0.7102, 0.5587], ["N", 0.2047, 0.5307, 0.6693], ["N", 0.1682, 0.6371, 0.5035], ["O", 0.7655, 0.922, 0.9387], ["La", 0.3687, 0.5812, 0.7879], ["Hf", 0.9274, 0.3752, 0.9243], ["O", 0.2279, 0.1016, 0.7177], ["N", 0.638, 0.6529, 0.5045], ["O", 0.9543, 0.8612, 0.5795], ["O", 0.8266, 0.366, 0.6963], ["La", 0.0943, 0.1955, 0.7552], ["O", 0.8821, 0.2244, 0.6422], ["O", 0.8026, 0.5196, 0.756], ["O", 0.7294, 0.136, 0.5543], ["N", 0.2195, 0.9242, 0.8562], ["Hf", 0.1308, 0.7331, 0.9385], ["Hf", 0.1425, 0.5105, 0.6163], ["O", 0.3858, 0.7247, 0.5775], ["Hf", 0.266, 0.7651, 0.6124], ["O", 0.9723, 0.7325, 0.9508], ["Hf", 0.1424, 0.5332, 0.8749], ["O", 0.0077, 0.0607, 0.7817], ["O", 0.7481, 0.1465, 0.7244], ["O", 0.6191, 0.4079, 0.6971], ["N", 0.9705, 0.4494, 0.5235], ["O", 0.441, 0.2108, 0.9442], ["O", 0.1138, 0.7902, 0.6318], ["O", 0.202, 0.8549, 0.5646], ["O", 0.1527, 0.1239, 0.6247], ["Hf", 0.2819, 0.8322, 0.7673], ["O", 0.1437, 0.0985, 0.8913], ["N", 0.5206, 0.1714, 0.7483], ["La", 0.3622, 0.9597, 0.5617], ["O", 0.1449, 0.8231, 0.742], ["Hf", 0.3084, 0.6308, 0.5391], ["La", 0.8977, 0.6462, 0.8952], ["Hf", 0.6928, 0.8458, 0.8902], ["O", 0.5176, 0.6646, 0.672], ["La", 0.0542, 0.7333, 0.792], ["O", 0.8031, 0.4169, 0.5872], ["N", 0.2125, 0.6225, 0.5861], ["N", 0.2386, 0.7245, 0.8051], ["O", 0.1418, 0.4845, 0.8221], ["O", 0.9485, 0.7114, 0.6872], ["O", 0.7257, 0.6048, 0.6733], ["Hf", 0.8175, 0.8238, 0.5588], ["O", 0.5416, 0.9473, 0.836], ["N", 0.8542, 0.9594, 0.7088], ["O", 0.3353, 0.27, 0.8836], ["O", 0.5173, 0.0097, 0.6644], ["N", 0.6973, 0.8373, 0.6691], ["O", 0.8386, 0.3571, 0.8118], ["Hf", 0.646, 0.7037, 0.6389], ["N", 0.7096, 0.0849, 0.6497], ["O", 0.8771, 0.8375, 0.8844], ["La", 0.1608, 0.2107, 0.5654], ["O", 0.9399, 0.0129, 0.6375], ["O", 0.6338, 0.0992, 0.4869], ["O", 0.376, 0.9816, 0.9072], ["La", 0.7607, 0.576, 0.5512], ["O", 0.4255, 0.123, 0.8387], ["O", 0.327, 0.1243, 0.5709], ["Hf", 0.9643, 0.3068, 0.6825], ["O", 0.9878, 0.4218, 0.645], ["O", 0.0803, 0.8945, 0.933], ["O", 0.3554, 0.238, 0.6615], ["O", 0.5301, 0.6278, 0.7891], ["O", 0.6404, 0.5691, 0.9804], ["O", 0.2567, 0.3055, 0.766], ["O", 0.8081, 0.493, 0.9294], ["O", 0.764, 0.7249, 0.5974], ["N", 0.6083, 0.9597, 0.7434], ["La", 0.9687, 0.4659, 0.7941], ["O", 0.0686, 0.5879, 0.7465], ["La", 0.1803, 0.4428, 0.7259], ["O", 0.9162, 0.6299, 0.8257], ["O", 0.3378, 0.3912, 0.9687], ["O", 0.5801, 0.1169, 0.8987], ["O", 0.4048, 0.8031, 0.8649], ["N", 0.3868, 0.5116, 0.7229], ["La", 0.6223, 0.0828, 0.8092], ["La", 0.1007, 0.9559, 0.6058], ["La", 0.8821, 0.8404, 0.6537], ["Hf", 0.8784, 0.9417, 0.8386], ["La", 0.1286, 0.7052, 0.6918], ["O", 0.3679, 0.7433, 0.5054], ["La", 0.8784, 0.5518, 0.6967], ["O", 0.5064, 0.9449, 0.5164], ["O", 0.0218, 0.8873, 0.824], ["N", 0.957, 0.262, 0.559], ["N", 0.9575, 0.0747, 0.8562], ["Hf", 0.8678, 0.0541, 0.7581], ["O", 0.801, 0.1572, 0.7986], ["O", 0.9485, 0.1681, 0.7146], ["La", 0.7344, 0.6347, 0.807], ["O", 0.667, 0.083, 0.9736], ["O", 0.892, 0.8798, 0.9958], ["O", 0.6858, 0.7362, 0.7525], ["O", 0.3336, 0.9061, 0.6236], ["O", 0.0366, 0.2834, 0.8169], ["La", 0.5962, 0.5716, 0.7243], ["N", 0.2619, 0.8034, 0.9239], ["Hf", 0.5582, 0.4113, 0.8295], ["O", 0.4082, 0.4438, 0.8315], ["Hf", 0.6394, 0.955, 0.6303], ["Hf", 0.9656, 0.3035, 0.5046], ["O", 0.208, 0.4117, 0.8956], ["O", 0.1279, 0.2851, 0.6877], ["O", 0.4198, 0.4883, 0.6264], ["O", 0.9268, 0.0487, 0.9414], ["O", 0.4238, 0.5267, 0.5375], ["Hf", 0.73, 0.8741, 0.7312], ["N", 0.7171, 0.8736, 0.5172], ["N", 0.8075, 0.9328, 0.7862], ["O", 0.5646, 0.2234, 0.6716], ["La", 0.2237, 0.3083, 0.832], ["La", 0.5401, 0.8165, 0.7911], ["Hf", 0.2176, 0.9611, 0.9147], ["O", 0.5617, 0.8167, 0.6101], ["O", 0.5823, 0.2613, 0.8364], ["La", 0.442, 0.8378, 0.6771], ["Hf", 0.5147, 0.4757, 0.5826], ["N", 0.0481, 0.2696, 0.9427], ["O", 0.4764, 0.6703, 0.9396], ["O", 0.5886, 0.4112, 0.7737], ["La", 0.3738, 0.4692, 0.9036], ["O", 0.194, 0.1288, 0.809], ["La", 0.7416, 0.3293, 0.7561], ["Hf", 0.1028, 0.0236, 0.8341], ["O", 0.0498, 0.0539, 0.5511], ["O", 0.5699, 0.3305, 0.5957], ["Hf", 0.9015, 0.2282, 0.8339]]}, "structure_after_r2scan": {"lattice_angstrom": [[13.113, 0.0, 0.0], [0.0, 13.113, 0.0], [0.0, 0.0, 34.877]], "sites_fractional": [["In", 0.0562, 0.0566, 0.4899], ["In", 0.2089, 0.2537, 0.4532], ["In", 0.0378, 0.548, 0.4837], ["In", 0.2458, 0.7303, 0.4644], ["In", 0.513, 0.0061, 0.461], ["In", 0.7251, 0.1993, 0.4536], ["In", 0.5533, 0.5333, 0.4838], ["In", 0.7255, 0.7653, 0.4733], ["Sb", 0.1033, 0.4074, 0.4182], ["Sb", 0.3692, 0.1338, 0.4236], ["Sb", 0.1295, 0.8943, 0.4339], ["Sb", 0.3877, 0.6065, 0.425], ["Sb", 0.6241, 0.378, 0.426], ["Sb", 0.8927, 0.0955, 0.4244], ["Sb", 0.6174, 0.8698, 0.4147], ["Sb", 0.8789, 0.6416, 0.4326], ["In", 0.9936, 0.2467, 0.3773], ["In", 0.2488, 0.9996, 0.3772], ["In", 0.9993, 0.7563, 0.3805], ["In", 0.2562, 0.5043, 0.3744], ["In", 0.5012, 0.2576, 0.3766], ["In", 0.7508, 0.9973, 0.3744], ["In", 0.4885, 0.7385, 0.3743], ["In", 0.7603, 0.5073, 0.3805], ["Sb", 0.125, 0.125, 0.329], ["Sb", 0.375, 0.375, 0.329], ["Sb", 0.125, 0.625, 0.329], ["Sb", 0.375, 0.875, 0.329], ["Sb", 0.625, 0.125, 0.329], ["Sb", 0.875, 0.375, 0.329], ["Sb", 0.625, 0.625, 0.329], ["Sb", 0.875, 0.875, 0.329], ["In", 0.0, 0.0, 0.282], ["In", 0.25, 0.25, 0.282], ["In", 0.0, 0.5, 0.282], ["In", 0.25, 0.75, 0.282], ["In", 0.5, 0.0, 0.282], ["In", 0.75, 0.25, 0.282], ["In", 0.5, 0.5, 0.282], ["In", 0.75, 0.75, 0.282], ["Sb", 0.125, 0.375, 0.235], ["Sb", 0.375, 0.125, 0.235], ["Sb", 0.125, 0.875, 0.235], ["Sb", 0.375, 0.625, 0.235], ["Sb", 0.625, 0.375, 0.235], ["Sb", 0.875, 0.125, 0.235], ["Sb", 0.625, 0.875, 0.235], ["Sb", 0.875, 0.625, 0.235], ["In", 0.0, 0.25, 0.188], ["In", 0.25, 0.0, 0.188], ["In", 0.0, 0.75, 0.188], ["In", 0.25, 0.5, 0.188], ["In", 0.5, 0.25, 0.188], ["In", 0.75, 0.0, 0.188], ["In", 0.5, 0.75, 0.188], ["In", 0.75, 0.5, 0.188], ["Sb", 0.125, 0.125, 0.141], ["Sb", 0.375, 0.375, 0.141], ["Sb", 0.125, 0.625, 0.141], ["Sb", 0.375, 0.875, 0.141], ["Sb", 0.625, 0.125, 0.141], ["Sb", 0.875, 0.375, 0.141], ["Sb", 0.625, 0.625, 0.141], ["Sb", 0.875, 0.875, 0.141], ["In", 0.001, 0.0025, 0.0918], ["In", 0.2511, 0.2483, 0.0944], ["In", 0.0045, 0.4959, 0.0956], ["In", 0.2534, 0.7477, 0.0942], ["In", 0.504, 0.9972, 0.0929], ["In", 0.7486, 0.2461, 0.0914], ["In", 0.5057, 0.4938, 0.0929], ["In", 0.7435, 0.7538, 0.0943], ["Sb", 0.1257, 0.3746, 0.047], ["Sb", 0.3874, 0.1368, 0.047], ["Sb", 0.1324, 0.8699, 0.0455], ["Sb", 0.3766, 0.6189, 0.0476], ["Sb", 0.625, 0.3748, 0.0406], ["Sb", 0.8721, 0.1214, 0.0441], ["Sb", 0.6129, 0.8568, 0.0427], ["Sb", 0.8633, 0.6102, 0.052], ["In", 0.9833, 0.2684, 0.001], ["In", 0.2876, 0.9786, 0.0064], ["In", 0.9618, 0.7626, 0.0142], ["In", 0.2387, 0.512, 0.0009], ["In", 0.4547, 0.3085, 0.9945], ["In", 0.746, 0.9807, 0.0005], ["In", 0.5278, 0.6902, 0.9969], ["In", 0.7687, 0.4929, 0.9939], ["Hf", 0.6445, 0.0157, 0.5373], ["Hf", 0.8393, 0.1042, 0.6754], ["N", 0.3462, 0.9651, 0.7898], ["O", 0.3883, 0.7769, 0.7469], ["O", 0.1697, 0.6176, 0.9648], ["O", 0.9996, 0.3856, 0.7372], ["O", 0.5191, 0.3997, 0.8943], ["La", 0.8762, 0.1105, 0.5837], ["O", 0.7402, 0.958, 0.586], ["O", 0.6601, 0.7927, 0.8397], ["Hf", 0.4175, 0.8227, 0.9245], ["La", 0.2365, 0.25, 0.9391], ["O", 0.6507, 0.5293, 0.8496], ["O", 0.8717, 0.7101, 0.5321], ["O", 0.8129, 0.2898, 0.4913], ["La", 0.7047, 0.3138, 0.5449], ["O", 0.5581, 0.8874, 0.9184], ["Hf", 0.9173, 0.9059, 0.94], ["Hf", 0.4779, 0.2434, 0.882], ["O", 0.7256, 0.7103, 0.9073], ["La", 0.3447, 0.1333, 0.7675], ["O", 0.2749, 0.6178, 0.8728], ["O", 0.7349, 0.9961, 0.8654], ["La", 0.4705, 0.1831, 0.6197], ["O", 0.6106, 0.4569, 0.5335], ["N", 0.0993, 0.2148, 0.4936], ["Hf", 0.953, 0.4108, 0.5839], ["La", 0.4634, 0.3421, 0.7157], ["La", 0.7424, 0.1156, 0.915], ["N", 0.8745, 0.2666, 0.8928], ["O", 0.5964, 0.6034, 0.5932], ["O", 0.9978, 0.5702, 0.5931], ["O", 0.4055, 0.8979, 0.9771], ["O", 0.0941, 0.7014, 0.8866], ["Hf", 0.596, 0.107, 0.7085], ["Hf", 0.2442, 0.779, 0.8614], ["O", 0.5439, 0.0392, 0.5833], ["La", 0.6987, 0.3279, 0.6507], ["Hf", 0.2136, 0.1913, 0.6705], ["Hf", 0.9941, 0.1572, 0.9101], ["La", 0.4983, 0.0516, 0.9533], ["La", 0.5237, 0.7664, 0.5426], ["O", 0.992, 0.499, 0.8916], ["O", 0.126, 0.3862, 0.5883], ["Hf", 0.3561, 0.5864, 0.6704], ["O", 0.2375, 0.0753, 0.9618], ["N", 0.2997, 0.7354, 0.6669], ["O", 0.8757, 0.3755, 0.9808], ["La", 0.6335, 0.5649, 0.9151], ["Hf", 0.3818, 0.9896, 0.847], ["La", 0.0489, 0.7174, 0.5601], ["N", 0.1981, 0.5415, 0.67], ["N", 0.1605, 0.6396, 0.5048], ["O", 0.7602, 0.9342, 0.9398], ["La", 0.3599, 0.5986, 0.7882], ["Hf", 0.9226, 0.3886, 0.9242], ["O", 0.2169, 0.1128, 0.7176], ["N", 0.6361, 0.6582, 0.5048], ["O", 0.9469, 0.8733, 0.5785], ["O", 0.8232, 0.3801, 0.696], ["La", 0.0853, 0.2076, 0.7555], ["O", 0.8808, 0.2375, 0.6416], ["O", 0.7897, 0.535, 0.756], ["O", 0.7277, 0.1415, 0.5502], ["N", 0.2108, 0.9408, 0.858], ["Hf", 0.1255, 0.7462, 0.9403], ["Hf", 0.1311, 0.5171, 0.6176], ["O", 0.3784, 0.7261, 0.5784], ["Hf", 0.2598, 0.7751, 0.6122], ["O", 0.9654, 0.7451, 0.952], ["Hf", 0.1349, 0.5462, 0.8721], ["O", 0.9974, 0.0735, 0.7832], ["O", 0.741, 0.1612, 0.7234], ["O", 0.6168, 0.4202, 0.6986], ["N", 0.9628, 0.4523, 0.5236], ["O", 0.4355, 0.2239, 0.9445], ["O", 0.1059, 0.799, 0.6303], ["O", 0.2017, 0.8674, 0.5649], ["O", 0.1465, 0.1353, 0.6245], ["Hf", 0.2682, 0.8469, 0.7671], ["O", 0.137, 0.1145, 0.8929], ["N", 0.5165, 0.1851, 0.7499], ["La", 0.3615, 0.9736, 0.5637], ["O", 0.1345, 0.8391, 0.7398], ["Hf", 0.3002, 0.6301, 0.5418], ["La", 0.8941, 0.6595, 0.8949], ["Hf", 0.6881, 0.8566, 0.8906], ["O", 0.5093, 0.6771, 0.6723], ["La", 0.0336, 0.7545, 0.7883], ["O", 0.7965, 0.4225, 0.5883], ["N", 0.2015, 0.6308, 0.5878], ["N", 0.2188, 0.7419, 0.8048], ["O", 0.1382, 0.4936, 0.8198], ["O", 0.9401, 0.7255, 0.6872], ["O", 0.7191, 0.6212, 0.6731], ["Hf", 0.8112, 0.8341, 0.5585], ["O", 0.5281, 0.9643, 0.8355], ["N", 0.8434, 0.9729, 0.7082], ["O", 0.3291, 0.2889, 0.8848], ["O", 0.5116, 0.0248, 0.6653], ["N", 0.6847, 0.8516, 0.6694], ["O", 0.8297, 0.3681, 0.8113], ["Hf", 0.6364, 0.7167, 0.6391], ["N", 0.7057, 0.1016, 0.6468], ["O", 0.8711, 0.8508, 0.8855], ["La", 0.1589, 0.2205, 0.5654], ["O", 0.9339, 0.023, 0.638], ["O", 0.6241, 0.1033, 0.4861], ["O", 0.37, 0.9917, 0.9073], ["La", 0.7557, 0.585, 0.5551], ["O", 0.4143, 0.1403, 0.839], ["O", 0.3234, 0.1391, 0.572], ["Hf", 0.9596, 0.3188, 0.6829], ["O", 0.9889, 0.4331, 0.6449], ["O", 0.0756, 0.9075, 0.9359], ["O", 0.348, 0.2484, 0.6641], ["O", 0.5235, 0.6374, 0.791], ["O", 0.6347, 0.5806, 0.9821], ["O", 0.2531, 0.315, 0.7663], ["O", 0.8048, 0.5058, 0.9312], ["O", 0.7562, 0.7364, 0.5977], ["N", 0.6033, 0.9742, 0.745], ["La", 0.9607, 0.4784, 0.7942], ["O", 0.0509, 0.6007, 0.7457], ["La", 0.1735, 0.4563, 0.7271], ["O", 0.9093, 0.6456, 0.8256], ["O", 0.3323, 0.4021, 0.9705], ["O", 0.5737, 0.1333, 0.8976], ["O", 0.393, 0.8148, 0.8637], ["N", 0.3763, 0.524, 0.7236], ["La", 0.6082, 0.1016, 0.8091], ["La", 0.095, 0.966, 0.6055], ["La", 0.872, 0.8533, 0.6537], ["Hf", 0.8723, 0.955, 0.8391], ["La", 0.1211, 0.717, 0.6908], ["O", 0.3651, 0.7361, 0.5058], ["La", 0.8719, 0.5653, 0.6979], ["O", 0.5005, 0.9472, 0.5169], ["O", 0.0167, 0.9014, 0.8263], ["N", 0.9513, 0.2675, 0.5584], ["N", 0.9486, 0.0879, 0.8581], ["Hf", 0.8596, 0.0642, 0.7583], ["O", 0.7919, 0.1652, 0.7994], ["O", 0.9417, 0.1801, 0.7144], ["La", 0.7254, 0.6507, 0.8079], ["O", 0.66, 0.096, 0.973], ["O", 0.8879, 0.8936, 0.9969], ["O", 0.6738, 0.7498, 0.7533], ["O", 0.3301, 0.915, 0.6247], ["O", 0.028, 0.2954, 0.8179], ["La", 0.5917, 0.5856, 0.7248], ["N", 0.255, 0.8164, 0.9239], ["Hf", 0.5492, 0.4294, 0.8294], ["O", 0.3994, 0.4597, 0.8325], ["Hf", 0.631, 0.9708, 0.6304], ["Hf", 0.9596, 0.3075, 0.5044], ["O", 0.1984, 0.4291, 0.8962], ["O", 0.1223, 0.2979, 0.6889], ["O", 0.4177, 0.4958, 0.6291], ["O", 0.9208, 0.0629, 0.943], ["O", 0.4078, 0.521, 0.5415], ["Hf", 0.7207, 0.8855, 0.7313], ["N", 0.7167, 0.8854, 0.5153], ["N", 0.8102, 0.937, 0.7856], ["O", 0.558, 0.2368, 0.6732], ["La", 0.2187, 0.3208, 0.8313], ["La", 0.5284, 0.8312, 0.7917], ["Hf", 0.2113, 0.974, 0.916], ["O", 0.553, 0.8307, 0.6094], ["O", 0.5721, 0.2795, 0.8364], ["La", 0.4351, 0.8492, 0.6775], ["Hf", 0.5071, 0.4829, 0.584], ["N", 0.0424, 0.2843, 0.9434], ["O", 0.4707, 0.6812, 0.9389], ["O", 0.5784, 0.4249, 0.7738], ["La", 0.3651, 0.4851, 0.9036], ["O", 0.1868, 0.1425, 0.8098], ["La", 0.7314, 0.3431, 0.7551], ["Hf", 0.0956, 0.0392, 0.8355], ["O", 0.046, 0.0605, 0.5499], ["O", 0.5653, 0.3387, 0.5963], ["Hf", 0.8924, 0.2414, 0.8338]]}, "definitions": "The barrier for holes is the channel's valence edge less the insulator's, and that for electrons is the insulator's conduction edge less the channel's. By our own rule, the glass's valence edge passes over one filled level for every 20 anions, which in oxides usually puts it 0.2 to 0.7 eV under the highest, and with nitrogen can put it further. Its conduction edge passes over up to as many empty levels that are spread over fewer than ten atoms.", "notes_on_the_results": {"caveats": ["The channel has next to no gap in this calculation, and any that the real one has would lower the barrier for electrons."]}, "run_times": ["r²SCAN and HSE06 on the channel's crystal in our DFT code (8 atoms): 59 s on 16 vCPUs (AMD EPYC).", "melt, quench and vibrations of the glass with PET-MAD, 6 runs (98 atoms): 749 to 2,158 s each on 4 vCPUs (AMD EPYC, Intel Xeon).", "r²SCAN relaxation of the glass in our DFT code, 6 runs (98 atoms): 384 to 1,051 s each on 16 vCPUs (AMD EPYC, Intel Xeon).", "levels of the glass in our DFT code, once with HSE06 and twice with dielectric-dependent PBE0, 6 runs (98 atoms): 467 to 2,624 s each on 16 vCPUs (AMD EPYC, Intel Xeon).", "melt and quench of the insulator on the channel with PET-MAD, 10 runs (270 atoms): 1,353 to 10,587 s each on 16 vCPUs (AMD EPYC).", "r²SCAN relaxation of the stack in our DFT code, 10 runs (270 atoms): 791 to 1,248 s each on 16 vCPUs (AMD EPYC, Intel Xeon)."]}